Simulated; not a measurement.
{"formula": "ScCuGe", "space_group": "P-62m", "property": "phonon-limited electrical resistivity", "method": {"name": "Harmonic phonons and their coupling to the electrons by linear response in r²SCAN, without spin–orbit coupling, and then the Boltzmann equation, whose result our own script scales to the converged plasma energy", "program": "dft", "known_error": "In our tests it gave 0.35 to 1.6 times the measured resistivities of 37 compounds, and typically 0.85 times."}, "notes": ["The mesh of phonons stands for a supercell 12 Å wide. The electrons' smearing of 0.4 eV, with which the phonons were calculated, can hide a weak charge-density wave. For the sums over the Fermi surface, the phonons and their coupling were interpolated onto a much denser mesh.", "The resistivity that is given without an axis is the inverse of the conductivity's mean over directions, the mean free path is a mean too, and the plasma energy a root mean square.", "In our tests on 20 superconductors, λ in r²SCAN was typically 1.5 times the value inferred from experiment."], "caution": "Some of these results are doubtful; see the notes after them.", "values": {"resistivity_300K_microohm_cm": 39, "resistivity_by_axis_300K_microohm_cm": {"a": 62, "c": 22}, "resistivity_rise_300K_percent_per_K": 0.38, "resistivity_77K_microohm_cm": 5.2, "resistivity_of_8nm_wire_along_best_of_three_axes_300K_microohm_cm": 44, "current_weighted_mean_free_path_300K_nm": 15, "drude_lifetime_300K_fs": 37, "electronic_thermal_conductivity_by_wiedemann_franz_300K_W_per_m_K": 19, "plasma_energy_eV": 1.9, "plasma_energy_by_axis_eV": {"a": 1.5, "c": 2.4}, "root_mean_square_fermi_speed_1e6_m_per_s": 0.38, "states_of_both_spins_at_fermi_level_per_eV_per_atom": 0.15, "electron_phonon_coupling_lambda": 0.11, "transport_electron_phonon_coupling": 0.12, "phonon_energy_below_which_half_of_the_transport_coupling_lies_meV": 20, "phonon_energy_below_which_half_of_the_resistivity_at_77K_lies_meV": 15}, "structure": {"cell": {"a": 6.498, "c": 3.962}, "sites": [["Sc", "3f", 0.4279, 0, 0], ["Cu", "3g", 0.7573, 0, 0.5], ["Ge", "1a", 0, 0, 0], ["Ge", "2d", "1/3", "2/3", 0.5]], "relaxed_in": "r²SCAN", "starting_structure": "a calculated one from the Materials Project"}, "ground_state": {"method": "r²SCAN", "program": "dft", "energy_above_hull_meV_per_atom": 0, "magnetic_order": "none"}, "notes_on_the_results": {"notes": ["In μΩ cm, the resistivity is 1207 times the transport coupling, λ_tr, over the square of the plasma energy in eV, times 0.94 for how fully 300 K excites the phonons, and times 1.00 for the rest: the current favours the states that scatter least, and the bands change within kT of the Fermi level. The rise with temperature and the value at 77 K are by Ziman's formula, which at 77 K lay 10 to 80% above the full Boltzmann equation in our tests.", "The wire is a square one along c, the best of three directions at right angles, whose walls scatter every electron diffusely. Wires in other directions may differ: in our two tests on cubic metals, they gave up to 7% more in NiAl, and about twice as much in ReO₃.", "The mean free path isn't scaled to the converged plasma energy, and its convergence with the mesh for the Fermi surface wasn't checked. With an eighth of the points on the mesh for the Fermi surface, the resistivity comes out within 1%, and the wire's differs by 1%. The full mesh's density of states is within 3% of the converged one. The phonons' own mesh wasn't refined. At q = (0, 0, 0.5) and q = (0.5, 0, 0.5) in the reciprocal axes of the cell that is given, where a distortion would double the primitive cell, the phonons are merely interpolated, so an instability there could be missed."]}, "run_times": {"this_property": ["r²SCAN single point, 2 runs (9 atoms): 8 s (96 k-points) and 31 s (832 k-points) on 4 vCPUs (Intel Xeon).", "r²SCAN relaxation (9 atoms, 360 k-points, 2 steps): 19 s on 4 vCPUs (Intel Xeon).", "r²SCAN DFPT electron–phonon coupling with its ground state, Boltzmann resistivity and Eliashberg equations (9 atoms, 324 k-points, 12-point q-mesh, 6,144-point fine k- and q-mesh): 13 min on 60 vCPUs (Intel Xeon).", "Together these used 13 vCPU-hours."]}}